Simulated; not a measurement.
{"formula": "Sr3Ag2Sn2", "space_group": "Pbcm", "property": "electric field gradients and quadrupole couplings", "method": {"name": "r²SCAN", "program": "dft", "known_error": "In our tests on 74 crystals, 83 quadrupole couplings of various elements lay typically 10% from the measured ones, and within 25% four times in five, though small ones can be far off."}, "notes": ["The gradients are for atoms at rest. Vzz is the tensor's principal value of largest size. A coupling is the size of eQVzz/h, for the isotope's tabulated quadrupole moment Q (Stone, IAEA, INDC(NDS)-0833, 2021). A site's number counts its element's sites in the structure's order.", "Spin–orbit coupling is left out, which can move the gradients at and beside Sn. In our tests it moved some heavy elements' by next to nothing, and Bi's in Bi₂Se₃ by over half."], "caution": "Some of these results are doubtful; see the notes after them.", "values": {"sites": {"Sr1": {"Vzz_1e21_V_per_m2": -3.03, "asymmetry": 0.9, "Vzz_axis": "at 18° to its shortest bond (to Sn)", "isotope": "87Sr", "quadrupole_coupling_size_MHz": 22.4, "highest_NQR_line_MHz": 3.47}, "Sr2": {"Vzz_1e21_V_per_m2": 3.61, "asymmetry": 0.25, "Vzz_axis": "at 50° to its shortest bond (to Ag)", "isotope": "87Sr", "quadrupole_coupling_size_MHz": 26.6, "highest_NQR_line_MHz": 4.41}, "Ag": {"Vzz_1e21_V_per_m2": 18.3, "asymmetry": 0.13}, "Sn1": {"Vzz_1e21_V_per_m2": 6.73, "asymmetry": 0.63}, "Sn2": {"Vzz_1e21_V_per_m2": -13.8, "asymmetry": 0.41}}}, "structure": {"cell": {"a": 6.177, "b": 9.069, "c": 14.947}, "sites": [["Sr", "4d", 0.1554, 0.2472, 0.25], ["Sr", "8e", 0.3647, 0.6085, 0.1041], ["Ag", "8e", 0.1133, 0.5394, 0.5884], ["Sn", "4c", 0.1687, 0.25, 0], ["Sn", "4d", 0.3378, 0.897, 0.25]], "relaxed_in": "r²SCAN", "starting_structure": "a calculated one from the Alexandria database"}, "ground_state": {"method": "r²SCAN", "program": "dft", "energy_above_hull_meV_per_atom": 6, "magnetic_order": "none"}, "notes_on_the_results": {"notes": ["At Ag, Sn1 and Sn2, a coarser mesh of k-points may change the gradient by up to a quarter, or by 0.04 × 10²¹ V/m² where it is small.", "Where the asymmetry is near 1, Vzz's sign and axis say little.", "The remaining notes are on the crystal's structure and ground state.", "The ground state's bands, in r²SCAN, touch or overlap only slightly, and that functional can close a real gap."]}, "run_times": {"this_property": ["r²SCAN single point with electric field gradients, 2 runs (28 atoms): 18 s (60 k-points) and 31 s (126 k-points) on 16 vCPUs (Intel Xeon)."]}}